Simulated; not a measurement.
{"formula": "FrGeCl3", "space_group": "R3m", "property": "refractive index and optical absorption", "method": {"name": "r²SCAN+rVV10 by independent particles, moved to HSE06's gap, without excitons, local fields, phonons or spin–orbit coupling", "program": "dft", "known_error": "In our tests on 54 crystals with direct gaps over 1.2 eV, it missed the refractive index measured below the gap by 3% on average, while Abbe numbers were about a quarter too high, and absorption near the edge was often only half the measured."}, "notes": ["The onsets share the error of HSE06's gap. In our tests on 31 oxides and halides of Zn, Cd, Ga, In, Ge, Sn or Sb, HSE06's gap was nearly always narrower than the measured one, by 0.55 eV on average.", "If this is a halide perovskite, its gap with the coupling is far too narrow: in our tests by 0.5 eV with germanium, and in static cubic cells by 1.1 to 2.1 with tin and 1.5 with lead.", "Coordinates of k are in the reciprocal axes of the conventional cell.", "The remaining notes are on the crystal's structure and ground state.", "Nearly all the compounds of Fr from which the hull is built are copies of like elements' compounds, so a missing competing phase is likelier than usual.", "The gap of a halide in r²SCAN+rVV10 is typically 25 to 35% too narrow, by our tests."], "caution": "Some of these results are doubtful; see the notes after them.", "values": {"refractive_index_at_long_wavelengths": 2.0, "electronic_permittivity": 3.99, "refractive_index_at_589_nm": 2.12, "refractive_index_at_589_nm_by_polarisation": {"across c": 2.14, "along c": 2.09}, "birefringence_at_long_wavelengths": 0.041, "birefringence_at_589_nm": 0.054, "abbe_number": null, "onset_of_direct_absorption_at_1_per_μm_eV": 2.64, "onset_above_band_gap_eV": 0.02, "onset_of_direct_absorption_at_10_per_μm_eV": 3.3, "direct_absorption_at_589_nm_per_μm": 0, "efficiency_of_an_ideal_solar_cell_0.5_μm_thick_by_direct_absorption_percent": 9.7}, "structure": {"cell": {"a": 7.637, "c": 9.343}, "sites": [["Fr", "3a", 0, 0, 0], ["Ge", "3a", 0, 0, 0.4862], ["Cl", "9b", 0.1518, 0.8482, 0.3499]], "relaxed_in": "r²SCAN+rVV10", "starting_structure": "a guess, made by putting other elements into another crystal's structure, with its cell estimated from like compounds, by learned potentials and a fit to DFT's volumes"}, "ground_state": {"method": "r²SCAN+rVV10", "program": "dft", "energy_above_hull_meV_per_atom": 0, "magnetic_order": "none"}, "notes_on_the_results": {"notes": ["Every transition is moved up by 0.45 eV, which makes the least direct gap 2.62 eV, as in HSE06. That is also its band gap.", "The transition across r²SCAN+rVV10's least direct gap, at the zone-boundary point k = (0, 1, 0.5), is allowed: its Kane energy 2|p|²/m is 5.42 eV, as a mean over polarisations (8.1 across c and 0.00 along c). That is summed over the 2 transitions within about 0.03 eV of the lowest. Another strong transition lies only 0.12 eV higher, and isn't counted.", "Some polarisation reaches 1 per μm at 2.63 eV, and at 2.71 eV all of them do, a spread of 0.08 eV. By axis, it is first reached at 2.63 eV across c and 2.71 eV along c.", "Up to 10 eV, the mean ε₂, smoothed by 0.1 eV, has peaks of 3.5 at 4.0 eV, 2.9 at 7.1 eV and 3.8 at 9.8 eV.", "The mean index rises by 0.1618 from 656 to 486 nm, for an Abbe number of 7.0, which doesn't count, since the crystal absorbs at or near those wavelengths.", "Sunlight (AM1.5G) offers 4.8 mA/cm² above the band gap of 2.62 eV, of which a film 500 nm thick on a mirror, with no reflection at its front, absorbs 4.5. With only the radiative loss of a perfect absorber with that gap, a film's efficiency would be 9.7%.", "Spin–orbit coupling, which is left out, narrows the least direct gap by 0.08 eV, and may move the onsets by as much."]}, "run_times": {"this_property": ["HSE06 single point with band energies (5 atoms, 54 k-points, bands at 1 k-point): 8 s on 16 vCPUs (AMD EPYC).", "r²SCAN+rVV10 single point with independent-particle optics, 2 runs (5 atoms, 108 k-points): 17 s (1 k-point for the optics, 11 empty bands) and 3.4 min (28 empty bands, k·p interpolation between the k-points) on 4 vCPUs (AMD EPYC).", "Together these used 17 vCPU-minutes."]}}